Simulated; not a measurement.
{"formula": "CuSnSbO6", "space_group": "P4_2nm", "property": "Mössbauer parameters", "of": {"nucleus": "121Sb"}, "method": {"name": "r²SCAN", "program": "dft", "known_error": "In our tests its isomer shifts missed 16 measured ones by 0.5 mm/s on average, and its quadrupole couplings missed 83 measured ones of various elements, three of them Sb's, by 10% in the median."}, "notes": ["The parameters are for atoms at rest. Velocities are for the γ ray of 37.13 keV. The coupling is eQVzz, for the ground level's tabulated quadrupole moment Q of −543 mb (Stone, IAEA, INDC(NDS)-0833, 2021).", "The hyperfine field rests on the calculated magnetic order, leaves out its orbital and dipolar parts, and isn't given as a value. At Sb in Pd₂MnSb it was 15% too large (Phys. Rev. C 13, OSTI 7362589).", "The isomer shift is against InSb, from the density at the nucleus by a straight line that is fitted to the measured shifts of 16 sites. In our tests that line put InSb itself at +0.47 mm/s, and not at zero. How well it ranks similar crystals hasn't been tested.", "Spin–orbit coupling is left out, which can move the gradients at and beside Sn and Sb. In our tests it moved some heavy elements' by next to nothing, and Bi's in Bi₂Se₃ by over half.", "The gradients are those of the magnetic state, whose order, uneven filling of the orbitals or slight distortion can give a site a gradient or an asymmetry that the structure's symmetry forbids.", "The remaining notes are on the crystal's structure and ground state.", "r²SCAN can choose the wrong magnetic order, or give one to a crystal that really has none."], "caution": "The crystal's structure or ground state is in some doubt; see the notes after the results.", "values": {"sites": {"Sb": {"isomer_shift_mm_per_s": 8.15, "quadrupole_coupling_mm_per_s": 2.36, "Vzz_1e21_V_per_m2": -5.39, "asymmetry": 0.43, "Vzz_axis": "along c", "contact_hyperfine_field_T": null}}}, "structure": {"cell": {"a": 4.647, "c": 9.301}, "sites": [["Cu", "2a", 0, 0, 0], ["Sn", "2a", 0, 0, 0.3324], ["Sb", "2a", 0, 0, 0.6663], ["O", "4c", 0.1881, 0.1881, 0.8325], ["O", "4c", 0.1974, 0.1974, 0.5044], ["O", "4c", 0.1969, 0.1969, 0.1628]], "relaxed_in": "r²SCAN", "starting_structure": "a calculated one from the Alexandria database"}, "ground_state": {"method": "r²SCAN", "program": "dft", "energy_above_hull_meV_per_atom": 28, "magnetic_order": "antiferromagnetic"}, "notes_on_the_results": {"notes": ["At Sb the calculation gives a contact hyperfine field of size 5.0 T.", "By Löwdin's projections, Sb's valence shell holds 0.98 s and 1.74 p electrons, of which the p orbital along the axis of Vzz holds 0.58 electrons, and the two across it 0.58 each on average. These counts move charge from anions to cations, so they compare only between sites with like neighbours, and to about 0.03 electron. In our tests an imbalance of under 0.2 electron followed the gradient poorly. In a few test crystals an s electron was worth about −19 mm/s of shift, and a p electron +1.", "The remaining notes are on the crystal's structure and ground state.", "Without a U, the gap in r²SCAN of a compound with moments on an open d shell can be several times too narrow."]}, "run_times": {"this_property": ["r²SCAN single point with electric field gradients (36 atoms, 90 k-points, spin-polarised): 53 s on 16 vCPUs (AMD EPYC).", "r²SCAN single point (36 atoms, 90 k-points, spin-polarised): 69 s on 16 vCPUs (AMD EPYC).", "Together these used 33 vCPU-minutes."]}}